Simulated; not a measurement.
{"formula": "PbTaSe2", "space_group": "P-6m2", "property": "relaxed structure and formation energy", "method": {"name": "r²SCAN", "program": "dft", "known_error": "On compounds other than oxides and halides in our tests, it missed measured formation enthalpies by 0.06 eV per atom and volumes by 1.6% on average. Its competing phases and elements may have used any of our builds. Put on one zero, their energies agreed within 0.13 meV per atom in nine of ten, but about one magnetic run in fifty ended in another state."}, "notes": ["A learned potential took the relaxation's first steps, and DFT finished it. No distortion of lower symmetry was looked for, except any that an order of spins or orbitals brings, so the crystal may be unstable against one.", "The values with spin–orbit coupling rest on a further run, with no atom moved. All the others leave it out.", "The hull is built from a list of measured and predicted phases of these elements, in the same method. Most of those were relaxed by a learned potential and then loosely by DFT, which in a few left the potential's cell as it was.", "In our tests the cohesive energies of 22 transition metals missed by 0.4 eV per atom on average, and a compound carries its elements' errors in proportion.", "Without spin–orbit coupling, which lowers free atoms of Tl, Pb, Bi and Po, the cohesive energy is too high.", "The states at the Fermi level are averaged over about 0.1 eV.", "The formation energy is relative to fcc Pb, bcc Ta and trigonal Se."], "caution": "Some of these results are doubtful; see the notes after them.", "structure": {"cell": {"a": 3.471, "c": 8.982}, "sites": [["Pb", "1a", 0, 0, 0], ["Ta", "1b", 0, 0, 0.5], ["Se", "2h", "1/3", "2/3", 0.3157]], "relaxed_in": "r²SCAN", "before_relaxation": {"source": "a calculated one from the Open Quantum Materials Database", "space_group": "P-6m2", "cell": {"a": 3.467, "c": 8.956}, "sites": [["Pb", "1a", 0, 0, 0], ["Ta", "1b", 0, 0, 0.5], ["Se", "2h", "1/3", "2/3", 0.3128]]}}, "values": {"formation_energy_eV_per_atom": -0.695, "energy_above_hull_meV_per_atom": 73, "cohesive_energy_eV_per_atom": 4.65, "band_gap_eV": 0.0, "states_at_fermi_level_per_eV_per_atom": 0.38, "unenhanced_sommerfeld_coefficient_mJ_per_K2_per_mol_of_atoms": 0.88, "density_g_per_cm3": 9.68, "volume_Å3_per_atom": 23.43, "magnetic_order": "none", "formation_energy_with_spin_orbit_eV_per_atom": -0.692, "band_gap_with_spin_orbit_eV": 0.0, "states_at_fermi_level_with_spin_orbit_per_eV_per_atom": 0.39, "dimensions_of_bonding": 3, "is_polar": false, "nearest_neighbours_Å": {"Ta–Se": 2.6, "Pb–Pb": 3.47}, "neighbours": {"Pb": "6 Pb at 3.47 Å and 6 Se at 3.47 Å", "Ta": "6 Se at 2.60 Å and 6 Ta at 3.47 Å [TaSe₆ trigonal prism]", "Se": "3 Ta at 2.60 Å and 3 Pb at 3.47 Å"}, "lowest_mixture_of_other_formulas": [{"formula": "PbTa3Se6", "space_group": "P6_3/mcm", "share_of_atoms": 0.833, "formation_energy_eV_per_atom": -0.897, "structure_is_by_analogy": true}, {"formula": "Pb", "share_of_atoms": 0.167}], "energy_above_that_mixture_meV_per_atom": 53}, "measured": ["Measured: Sommerfeld coefficient 1.49 mJ/(K² mol of atoms) (from the heat capacity, on a single crystal).", "Measured: band gap 0 eV (a metal, no gap).", "Measured: volume 23.96 Å³/atom (diffraction)."], "notes_on_the_results": {"notes": ["Through its 6 Se, Pb shares faces with 2 Ta, edges with 6 Pb, and corners with 12 Ta. Through its 6 Se, Ta shares faces with 2 Pb, edges with 6 Ta, and corners with 12 Pb.", "The crystal lies 73 meV per atom above another structure of this formula, one built by analogy with a form of PbTaS₂, in space group P6_3/mmc. That structure has a formation energy of −0.768 eV per atom and 24.4 Å³ per atom, and is listed with 8 atoms in its primitive cell. On its own mesh of k-points, that structure's gap is zero in r²SCAN.", "Another structure of this formula, a measured one (COD 1537921) in space group P-6m2 too but with its atoms arranged differently, lies 72 meV per atom below the crystal.", "No lower state came from starting with parallel or opposed spins."]}, "run_times": {"relaxation_and_ground_state": ["r²SCAN single point, 8 runs: from 5 s (4 atoms, 147 k-points, spin-polarised) to 21 s (8 atoms, 200 k-points, spin-polarised, light settings) on 4 vCPUs, summing to 1.7 min.", "r²SCAN relaxation (4 atoms, 605 k-points, 4 steps): 7 s on 16 vCPUs (Intel Xeon).", "r²SCAN relaxation (4 atoms, 2,888 k-points, 5 steps): 33 s on 4 vCPUs (Intel Xeon Platinum 8488C).", "r²SCAN single point with band energies (4 atoms, 605 k-points, bands at 220 k-points): 30 s on 4 vCPUs (Intel Xeon Platinum 8259CL).", "r²SCAN single point with density of states (4 atoms, 2,023 k-points): 24 s on 4 vCPUs (AMD EPYC).", "r²SCAN+SOC single point with density of states (4 atoms, 2,023 k-points): 59 s on 4 vCPUs (AMD EPYC).", "Together these used 18 vCPU-minutes."]}}